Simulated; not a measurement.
{"formula": "Ni2VGa", "space_group": "Fm-3m", "property": "an error bar on a formation energy", "method": {"name": "BEEF-vdW's ensemble, starting from the crystal as relaxed in r²SCAN", "program": "VASP 6.6.1", "settings": {"compare": "elements"}, "run_in": "BEEF-vdW", "as_run": ["Energies in BEEF-vdW, by VASP. Each spread is one standard deviation over its ensemble of functionals, with the structures and densities held.", "The crystal was relaxed again in BEEF-vdW, without spin, as its ground state had no moments, and its volume grew by 4.7%."], "by_quantity": ["formation energy: BEEF-vdW, with its ensemble's spread"], "in_general": "The crystal, its elements and competing phases are relaxed in BEEF-vdW, a trained functional with an ensemble of variants (Wellendorff et al., 2012). Of our 124 nonmagnetic compounds, 65% had a measured enthalpy within one spread. BEEF-vdW's formation enthalpies were 0.18 eV per atom too shallow for insulators, 0.12 for carbides, nitrides and borides, and about right for intermetallics. The spread misses errors that all variants share, as in NiO. VASP gives the energies, their parts, forces and stresses, and ASE makes the ensemble's members from the parts. Our own scripts step the structures to their minima, take differences between phases, and work out the members' spread and shares."}, "notes": ["Energies in BEEF-vdW, by VASP. Each spread is one standard deviation over its ensemble of functionals, with the structures and densities held.", "It wasn't set against any competing phase."], "structure": {"cell": {"a": 5.741}, "sites": [["Ni", "8c", 0.25, 0.25, 0.25], ["V", "4a", 0, 0, 0], ["Ga", "4b", 0.5, 0.5, 0.5]], "relaxed_in": "r²SCAN", "starting_structure": "a measured one from the Crystallography Open Database"}, "values": {"formation_energy_in_BEEF-vdW_in_eV_per_atom": -0.266, "spread_of_the_formation_energy_over_BEEF-vdW's_ensemble_in_eV_per_atom": 0.064}, "notes_on_the_results": {"notes": ["The crystal was relaxed again in BEEF-vdW, without spin, as its ground state had no moments, and its volume grew by 4.7%.", "Formation energy: −0.266 eV per atom, with a spread of 0.064, from ferromagnetic fcc Ni (space group Fm-3m), bcc V (space group Im-3m) and α-Ga (space group Cmce)."], "on_the_method": {"uncertainty_of_the_calculation": {"formation energy": "0.06 eV per atom"}}}, "run_times": {"this_calculation": ["VASP, BEEF-vdW single point (4 atoms, 5×5×5 k-mesh, light settings): 32 s on 16 vCPUs (AMD EPYC).", "The learned potential PET-OMat, finite-difference Hessian to precondition DFT's relaxation, 2 runs (4 atoms): 9 s each on 4 vCPUs (Intel Xeon).", "VASP, BEEF-vdW relaxation, 2 runs (4 atoms): 2.2 min (432 k-points, 6 steps) and 2.6 min (13×13×13 k-mesh, 3 steps) on 16 vCPUs (AMD EPYC).", "VASP, BEEF-vdW single point with its error ensemble, 4 runs: from 22 s (1 atom, 20×20×20 k-mesh) to 2.6 min (4 atoms, 1,440 k-points) on 16 vCPUs, summing to 4.4 min.", "Together these used 2.6 vCPU-hours."]}}